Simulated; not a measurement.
{"step": "[CH3][N]1[SiH]2[N]([CH3])[C]12[CH3]* → cyclo[C(CH3)(NCH3)N(CH3)SiH]*", "face": "Ir(111)", "about": "Part of a network of reactions for the thermal atomic layer deposition of Ir on itself. The slab was cut from the crystal at rev-vdW-DF2's lattice (a = 3.859 Å), and is 11.1 Å thick, with its lowest 67% of atoms held. In rev-vdW-DF2's tests of this slab with Cl, CO and an adatom, a finer k-mesh than the energies' moved an energy of adsorption by up to 0.02 eV (1.0%), a wider cell (where the site was the same) by 0.05 eV (2.3%), and more held layers by 0.06 eV (2.9%), where the percentages are of those energies' mean size.", "method": "Plane-wave PAW DFT in our DFT code. rev-vdW-DF2 made the structures and vibrations, from starts that learned potentials proposed, and r²SCAN+rVV10, optB88-vdW and RPBE are single points on those structures. optB88-vdW is close kin to rev-vdW-DF2, so their agreement shows little, and RPBE has no dispersion, so it binds large fragments too weakly. A star marks what is adsorbed. Each fragment is alone in its cell on a clean face, where a film that grows is crowded and rough. Energies are electronic, with no zero-point energy unless they say so. The slab is Ir96, with its lowest 64 atoms held, in a cell of 1.03 nm² by 30 Å, with a dipole correction. Its k-mesh is 2×2 shifted for structures and 3×3 shifted for energies, which are extrapolated from a Gaussian smearing of 0.2 eV. Each energy had a search for lower electronic states. rev-vdW-DF2's also tested for a magnet, and the other methods have spin only where it found one. Wavenumbers are with the slab held still, so by the reduced mass the stretch of a bond to one of its atoms is too low, by up to about half where that atom is much the lighter. Reactants and products are each at their lowest found, and apart, from runs that aren't among those timed here. For a metal complex that any cycle doses, a whole silane, H2, O2, O3 and N2O, that is only among the forms in which it lands from the gas. Free molecules and solids were relaxed in rev-vdW-DF2 too, in cells and meshes of their own, and each method has one cutoff for them and the slab. Atoms count as bonded within 1.22 times the sum of their covalent radii plus 0.1 Å, and hollows of different stacking aren't told apart.", "search": "The learned potential PET-MAD began 18 scans and 40 guesses with the bonds half made, and refined the lowest, which it also tried at 24 other places. Another learned potential climbed from 32 copies of the lowest tops. DFT tried 2 of the lowest paths, and a lower one may exist. Moves between sites and conformers are taken to be faster than the step. One calculator jumped between all these structures, which is the likely cause of any warning on its trajectory's energy.", "known_errors": ["Against 15 barriers of small molecules on Ru, Rh, Ir and NiAl, derived from measurements (three are those of functionals that match molecular beams, one of them RPBE), the mean absolute error was 0.41 eV (46% of the mean size) in rev-vdW-DF2, 0.50 (55%) in r²SCAN+rVV10, 0.35 (39%) in optB88-vdW and 0.16 (18%) in RPBE. On average rev-vdW-DF2 put the 7 from the gas 0.56 eV (77%) too low, the 5 splittings on the surface 0.29 eV (31%) too low and the 3 recombinations 0.28 eV (22%) too high. In rev-vdW-DF2, 29 differences between them of over 0.2 eV (0.87 on average) were 58% off, and 86% had the right sign. So rev-vdW-DF2 missed our pass mark (0.2 eV and 25%, with differences under 50% off and 85% right in sign). RPBE met it. Trends between faces are barely tested. No measured case had a halogen, a precursor or a large ligand, or was on Mo or a silicide.", "A random 162 steps were searched again on PET-MAD alone, about three times as hard and from another seed. In rev-vdW-DF2 its top was over 0.1 eV lower (about 14% of a typical barrier) in 24, and that much higher in 11. Only 10 of the lower ones were converged saddles that lead to the products, and those were at most 0.5 eV lower.", "As a test of the program alone, VASP made r²SCAN+rVV10 single points on the same structures for 1099 steps of smaller fragments without spin. Its barriers differed from our DFT code's by a mean 0.004 eV (0.6% of their mean size), and by at most 0.03."], "outcome": "The top is a saddle that was converged on DFT's forces, with a negative curvature along its mode. DFT relaxations from its two sides gave the structures before and after it. Those could stop at 0.05 eV/Å, so either may be a shelf and no true minimum.", "top_above_the_reactants_eV": {"rev-vdW-DF2": 0.36, "r²SCAN+rVV10": 0.35, "optB88-vdW": 0.4, "RPBE": 0.36, "range": "0.05 eV, 14% of their mean size (0.05 eV without RPBE)"}, "top_above_the_free_molecule_eV": {"rev-vdW-DF2": -3.62, "r²SCAN+rVV10": -4.26, "optB88-vdW": -3.51, "RPBE": -1.64, "range": "2.62 eV, 80% of their mean size (0.75 eV without RPBE)", "signs": "agree"}, "reaction_energy_eV": {"rev-vdW-DF2": 0.4, "r²SCAN+rVV10": 0.39, "optB88-vdW": 0.45, "RPBE": 0.4, "range": "0.06 eV, 15% of their mean size (0.06 eV without RPBE)", "signs": "agree"}, "rates": {"about": "By transition-state theory, at kT/h over the highest in free energy of the top and the two sides, with no tunnelling, diffusion or count of equivalent paths. Where two fragments meet, a constant is per site, and is to be multiplied by both coverages. The adsorbate's atoms vibrate harmonically on a rigid slab, with imaginary modes and those under 50 cm⁻¹ raised to that, which understates the entropy of what is loosely bound.", "°C": [200, 300, 400], "forward": {"rev-vdW-DF2_zero_point_change_to_the_top_eV": 0.02, "rev-vdW-DF2_prefactor_over_the_top_at_300_°C_per_s": "6.6e+12", "log10_rate_constant_per_s": {"rev-vdW-DF2": [8.8, 9.5, 10.0], "r²SCAN+rVV10": [8.9, 9.6, 10.1], "optB88-vdW": [8.3, 9.2, 9.7], "RPBE": [8.7, 9.5, 10.0], "range": [0.6, 0.4, 0.4], "range_without_RPBE": [0.6, 0.4, 0.4]}}, "backward": {"rev-vdW-DF2_zero_point_change_to_the_top_eV": 0.0, "rev-vdW-DF2_prefactor_over_the_top_at_300_°C_per_s": "3.6e+12", "log10_rate_constant_per_s": {"rev-vdW-DF2": [13.0, 12.9, 12.9], "r²SCAN+rVV10": [13.0, 12.9, 12.9], "optB88-vdW": [13.0, 13.0, 12.9], "RPBE": [13.0, 12.9, 12.9], "range": [0.0, 0.1, 0.0], "range_without_RPBE": [0.0, 0.1, 0.0]}}, "from_the_gas": {"about": "Of an ideal gas that is trapped at every collision, and then either leaves or takes this step, on 15 sites a nm².", "collisions_per_site_and_s_at_10_Pa": [7600.0, 6900.0, 6300.0], "log10_chance_per_collision": {"rev-vdW-DF2": [0.0, 0.0, 0.0], "r²SCAN+rVV10": [0.0, 0.0, 0.0], "optB88-vdW": [0.0, 0.0, 0.0], "RPBE": [0.0, 0.0, 0.0], "range": [0.0, 0.0, 0.0], "range_without_RPBE": [0.0, 0.0, 0.0]}}}, "in_rev-vdW-DF2": {"apart": {"[CH3][N]1[SiH]2[N]([CH3])[C]12[CH3]*": "Si to 1 Ir; N to 1 Ir; C to 1 Ir", "cyclo[C(CH3)(NCH3)N(CH3)SiH]*": "N to 1 Ir (×2); C to 1 Ir; Si to 3 Ir"}, "along_the_path": {"before": {"eV_against_the_top_on_the_structures_mesh": -0.27, "parting_N5–Si6_Å": 1.86, "bonded": "N to 1 Ir (×2); Si to 2 Ir; C to 1 Ir"}, "top": {"eV_against_the_top_on_the_structures_mesh": 0.0, "parting_N5–Si6_Å": 2.21, "bonded": "N to 1 Ir (×2); Si to 3 Ir; C to 1 Ir"}, "after": {"eV_against_the_top_on_the_structures_mesh": -0.86, "parting_N5–Si6_Å": 3.3, "bonded": "N to 1 Ir (×2); Si to 3 Ir"}}, "at_the_top": {"bonds_to_the_slab_Å": {"N5–Ir(s)": [2.14], "Si6–Ir(s)": [2.28, 2.62, 2.74], "N8–Ir(s)": [2.12], "C13–Ir(s)": [2.19]}, "own_bonds_Å": {"C1–N5": 1.46, "N5–Si6": 2.21, "Si6–H7": 1.5, "Si6–N8": 1.87, "N8–C9": 1.47, "N5–C13": 1.39, "N8–C13": 1.48, "C13–C14": 1.5}, "bader_charge_e": 0.69, "bader_charges_e": {"C1": 0.33, "N5": -1.08, "Si6": 2.12, "N8": -1.25, "C9": 0.31, "C13": 0.59, "C14": 0.03}, "work_function_eV": {"clean": 5.75, "with_it": 4.1}, "d_band_centre_of_the_bonded_atoms_when_clean_eV": -2.13, "largest_move_of_a_slab_atom_Å": 0.34, "wavenumbers_cm-1": "129i 80 113 116 185 207 213 225 245 276 294 301 323 353 397 423 518 557 577 608 710 742 851 1007 1013 1082 1092 1097 1120 1144 1171 1327 1353 1387 1391 1404 1410 1418 1424 1427 1438 2093 2903 2906 2912 2977 2977 2991 2995 3009 3033", "structure_Å": "C1 0.00 0.00 3.17; H2 0.22 0.27 4.22; H3 -1.06 -0.28 3.07; H4 0.61 -0.87 2.88; N5 0.35 1.12 2.31; Si6 2.20 2.30 1.95; H7 2.80 2.22 3.32; N8 0.67 3.35 2.11; C9 0.61 4.52 3.01; H10 -0.28 5.14 2.79; H11 0.60 4.20 4.06; H12 1.50 5.13 2.82; C13 -0.36 2.30 2.26; C14 -1.56 2.57 3.12; H15 -1.26 2.66 4.18; H16 -2.29 1.75 3.02; H17 -2.07 3.50 2.81; Ir(s) -0.47 1.26 0.34; Ir(s) 3.58 3.59 0.15; Ir(s) 2.32 1.17 -0.02; Ir(s) 0.82 3.67 0.02"}}, "notes": ["Past the top further bonds part, to give SiHN(C(CH3)(NCH3))(CH3)*, so the path doesn't end at the equation's products, and any backward rate follows only from detailed balance.", "In rev-vdW-DF2, r²SCAN+rVV10, optB88-vdW, RPBE the top lies below the reactants or the products, so the barrier is only the rise to the higher of those."], "doubts": ["Some of these results are doubtful; see the notes after them."], "notes_on_the_results": {"doubts": ["[CH3][N]1[SiH]2[N]([CH3])[C]12[CH3]* has a pose 0.17 eV lower in rev-vdW-DF2 that counts as broken, though its Si–C distance is only 2.44 Å, so its energy depends on where a bond is taken to end.", "On PET-MAD the molecule broke as it landed in 82 of 112 tries, so it probably also has a faster way to split than this one."]}, "run_times": ["a search for a fragment's poses with the learned potential PET-MAD (113 atoms): 2,864 s on 16 vCPUs (Intel Xeon).", "a search for a step's saddles with the learned potential PET-MAD (113 atoms): 2,469 s on 16 vCPUs (AMD EPYC).", "rev-vdW-DF2 search for a saddle and its ends in our DFT code, with the learned potential PET-MAD choosing the steps (113 atoms): 1,378 s on 16 vCPUs (Intel Xeon).", "rev-vdW-DF2 relaxation of a slab in our DFT code (96 atoms): 58 s on 16 vCPUs (AMD EPYC).", "rev-vdW-DF2 single point on a slab in our DFT code, with a search for lower electronic states, 3 runs (96 to 113 atoms): 37 to 798 s each on 16 vCPUs (AMD EPYC, Intel Xeon).", "r²SCAN+rVV10 single point on a slab in our DFT code, with a search for lower electronic states, 2 runs (96 to 113 atoms): 276 to 340 s each on 16 vCPUs (AMD EPYC).", "optB88-vdW single point on a slab in our DFT code, with a search for lower electronic states, 2 runs (96 to 113 atoms): 70 to 169 s each on 16 vCPUs (AMD EPYC, Intel Xeon).", "RPBE single point on a slab in our DFT code, with a search for lower electronic states, 2 runs (96 to 113 atoms): 52 to 91 s each on 16 vCPUs (AMD EPYC).", "searches for saddles and their ends with a learned potential, and not DFT (113 atoms): 17 s on one shared H100.", "rev-vdW-DF2 force constants of an adsorbate by finite differences in our DFT code, 3 runs (113 atoms): 1,761 to 4,652 s each on 16 vCPUs (Intel Xeon)."]}